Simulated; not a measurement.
{"formula": "Mg2Al3CrS8", "space_group": "R-3m", "property": "magnetic ordering temperature, exchange couplings and magnons", "method": {"name": "r²SCAN fit to collinear orders' energies, with a classical Monte Carlo", "program": "The DFT code and UppASD 6.0.2", "known_error": "On insulators in our tests, it came within a quarter of the measured ordering temperature for 8 of 17, and was mostly too high."}, "notes": ["These values belong to the calculated collinear order, which may well not be the real one, and another order would have others.", "The couplings are from the energies of collinear orders, with the relaxed crystal held. 6 runs were made, in cells of up to 28 atoms. The k-meshes have 24 to 25 points.", "The model leaves out anisotropy, which can hold a collinear order against a small gain.", "The Curie–Weiss temperature is much rougher than an ordering temperature, and can have the wrong sign where couplings compete.", "A coupling's neighbours are the number of such pairs that an atom of its first site has, on average.", "With the same couplings, quantum spins S would have mean-field and Curie–Weiss temperatures (S + 1)/S times as large as these classical ones.", "For Cr, Mn, Fe and Ni, r²SCAN's couplings are about 1.2 to 2.2 times too strong (judging by Alaei et al., arXiv:2504.15764). Classical spins order too low, which partly hides that in the temperature.", "The remaining notes are on the crystal's structure and ground state.", "r²SCAN can choose the wrong magnetic order, or give one to a crystal that really has none."], "caution": "Some of these results are doubtful; see the notes after them.", "structure": {"cell": {"a": 7.184, "c": 17.699}, "sites": [["Mg", "6c", 0, 0, 0.3742], ["Al", "9d", 0.5, 0, 0.5], ["Cr", "3a", 0, 0, 0], ["S", "6c", 0, 0, 0.238], ["S", "18h", 0.1507, 0.8493, 0.0876]], "relaxed_in": "r²SCAN", "starting_structure": "a calculated one from the Materials Project"}, "values": {"neel_temperature_K": null, "mean_field_temperature_K": null, "curie_weiss_temperature_K": -25, "model_keeps_the_order": false, "magnon_bandwidth_meV": null, "mean_spins_with_what_they_induce_μB": {"Cr": 3.0}, "chief_couplings": [{"pair": "Cr–Cr", "distance_Å": 7.18, "neighbours": 6, "spins": "parallel", "J_meV": -0.31}, {"pair": "Cr–Cr", "distance_Å": 7.21, "neighbours": 6, "spins": "opposed", "J_meV": -0.77}]}, "ground_state": {"method": "r²SCAN", "program": "dft", "energy_above_hull_meV_per_atom": 12, "magnetic_order": "antiferromagnetic"}, "notes_on_the_results": {"notes": ["They are fitted to E = −Σ J e·e over pairs of unit vectors, so a positive J favours parallel spins. There are 2 couplings, out to 7.2 Å, which take in those of longer bonds. The fit misses the energies by 0.00 meV per spin, where those energies span 4.6 meV per spin.", "All of one atom's couplings add up to: Cr +2.81 meV. In such a sum each counts as positive where it favours this order. In the model, parallel spins lie 4.6 meV per spin above this order, with the structure held.", "Cooled in UppASD, the model ends in a spiral or canted state, 0.03 meV per spin below this order. That gain is 2.4% of the cooled state's energy. In that state the Cr–Cr pairs at 7.18 Å that are parallel in this order have a mean cosine of +0.57, and the Cr–Cr pairs at 7.21 Å that are opposed in this order have a mean cosine of −0.85.", "In a classical Monte Carlo (UppASD) the cooled state orders at 4.9 K, against 11 K in mean field. Since that state isn't the collinear order that was calculated, neither of its temperatures is given as a value. In one direction the order has next to no stiffness, so the Monte Carlo's figure depends much on the shape of the sample that was simulated, and isn't given as a value.", "The remaining notes are on the crystal's structure and ground state.", "Without a U, the gap in r²SCAN of a compound with moments on an open d shell can be several times too narrow."]}, "run_times": {"this_property": ["r²SCAN single point, 2 runs (28 atoms, 25 k-points, spin-polarised): 13 to 18 s each on 4 vCPUs (AMD EPYC).", "r²SCAN single point, 4 runs (28 atoms, 24 k-points, spin-polarised): 8 to 10 s each on 16 vCPUs (AMD EPYC), summing to 37 s.", "UppASD, classical Heisenberg Monte Carlo temperature scan with the model's ground state (2 spins and 12 couplings per cell, supercells of some thousands of spins): 41 s on 16 vCPUs (AMD EPYC).", "Together these used 23 vCPU-minutes."]}}